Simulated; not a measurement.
{"formula": "Ca2Nb2O7", "space_group": "Cmc2_1", "property": "band gap under pressure", "method": {"name": "r²SCAN, from cells of slightly less and more volume with the shape and atoms relaxed, at 0 K", "program": "dft", "known_error": "In our tests of r²SCAN on nine mostly stiff crystals without moments, the gap's dE/d ln V was on average 1.0 eV from the measured one and its dE/dP 7 meV per GPa, though a soft crystal's error per GPa can be many times that."}, "notes": ["The remaining notes are on the crystal's structure and ground state.", "In a wide-gap oxide of Ti, V, Nb, Ta, Mo or W, the gap in r²SCAN is typically 0 to 15% below the measured edge of absorption, by our tests."], "caution": "Some of these results are doubtful; see the notes after them.", "structure": {"cell": {"a": 3.879, "b": 26.363, "c": 5.594}, "sites": [["Ca", "4a", 0, 0.0505, 0], ["Ca", "4a", 0, 0.2127, 0.4448], ["Nb", "4a", 0, 0.3388, 0.4875], ["Nb", "4a", 0, 0.4415, 0.0109], ["O", "4a", 0, 0.0452, 0.5534], ["O", "4a", 0, 0.1485, 0.0271], ["O", "4a", 0, 0.2829, 0.6988], ["O", "4a", 0, 0.3007, 0.2139], ["O", "4a", 0, 0.3839, 0.8358], ["O", "4a", 0, 0.4111, 0.339], ["O", "4a", 0, 0.4858, 0.735]], "relaxed_in": "r²SCAN", "starting_structure": "a guess, made by putting other elements into another crystal's structure, and relaxing or resizing it with learned potentials"}, "values": {"gap_slope_with_pressure_meV_per_GPa": null, "gap_slope_with_log_volume_eV": null, "least_direct_gap_slope_with_log_volume_eV": null, "hydrostatic_bulk_modulus_GPa": 109}, "ground_state": {"method": "r²SCAN", "program": "dft", "energy_above_hull_meV_per_atom": 22, "band_gap_eV": 3.45, "magnetic_order": "none"}, "notes_on_the_results": {"notes": ["With 2% less and more volume (steps of 0.02 in ln V), and the shape and atoms relaxed, the pressure changes by +2.27 and −2.09 GPa, which is a bulk modulus of 109 GPa. Each 1% of volume changes a by 0.12%, b by 0.56% and c by 0.32%.", "The r²SCAN gap changes by +13 meV when squeezed and by −22 meV when stretched. Those make no single slope. The squeezed side alone gives a dE/d ln V of −0.65 eV and the stretched side −1.12, and neither counts as a result.", "The least direct gap changes by −30 meV when squeezed and by +10 meV when stretched. Those make no single slope. The squeezed side alone gives a dE/d ln V of 1.48 eV and the stretched side 0.48, and neither counts as a result.", "The remaining notes are on the crystal's structure and ground state.", "The crystal lies 22 meV per atom above another structure of this formula, in space group Pna2_1."]}, "run_times": {"this_property": ["r²SCAN relaxation in a fixed cell, 8 runs (22 atoms, 160 k-points): from 27 s (6 steps) to 47 s (7 steps) on 16 vCPUs (AMD EPYC), summing to 4.7 min.", "r²SCAN single point with band energies, 3 runs (22 atoms, 40 k-points, bands at 33 k-points): 9 to 10 s each on 16 vCPUs, summing to 29 s.", "Together these used 83 vCPU-minutes."]}}